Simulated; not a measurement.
{"formula": "Ba2PuO2(AsO4)2", "space_group": "C2/m", "property": "orbital make-up of the electronic states", "method": {"name": "r²SCAN+U (U = 1 eV on Pu), with Löwdin's projections of the states", "program": "dft", "known_error": "We haven't tested it with a U on an f shell, and without a U another choice of orbitals often changes a share by 10 to 60% of itself, and typically moves a centre by 0.1 eV, or by 0.3 for an early metal's d and 0.7 for a metal's p."}, "notes": ["The DFT code projects the states on free atoms' orbitals, made orthogonal by Löwdin's method, and our own script averages over energy, so counts and shares are approximate.", "A shell's centre is the mean energy of the middle 80% of its filled states, over all its element's atoms, and its marks are the means around their 10% and 90% points. Its count includes its share of the bonds, so a formally empty shell has one too.", "What a shell has below the lowest energy that is counted, as in the 2s bands of N, O and F, is left out, so its count can be short.", "Energies are from the valence-band top, and states are counted down to −12 eV, or −17 for Ba 5p and As 4s. A shell may have gaps between its marks, so its centre is a mean and needn't be a level. Weight in a distant band can pull a mark far out, and the centre too.", "The U lowers the filled states of the shell that it acts on and raises the empty ones, so these figures depend on its size.", "In reality the 5f states of Pu are much changed by spin–orbit coupling and by correlation, which are left out, so their figures are only a rough guide.", "The shares of the highest filled and the lowest empty state are means over any states that are degenerate with them. Those within 0.3 eV can differ, since a flatter band nearby can outweigh that state.", "The rest of the states lies in shells that aren't named, such as most elements' outer s, or in no orbital, as between the atoms. Most metals' empty p shells aren't projected on, so their neighbours' counts and shares take in part of that weight.", "The empty d shell of Ba is projected on for the shares, and not for the counts.", "The d shells of Ba and Pu are wide enough to take in part of the neighbours' states, so their weight in the filled states can be too high.", "These states are calculated without spin–orbit coupling, which would split Ba 5p.", "The remaining notes are on the crystal's structure and ground state.", "With spin–orbit coupling a gap in r²SCAN+U is usually too narrow, so it needn't be nearer the real one than the gap without.", "r²SCAN+U can choose the wrong magnetic order, or give one to a crystal that really has none."], "caution": "The crystal's structure or ground state is in some doubt; see the notes after the results.", "structure": {"cell": {"a": 12.703, "b": 5.703, "c": 7.114, "beta": 104.05}, "sites": [["Ba", "4i", 0.3363, 0, 0.2889], ["Pu", "2a", 0, 0, 0], ["As", "4i", 0.35, 0, 0.7759], ["O", "4i", 0.01, 0, 0.7597], ["O", "4i", 0.2295, 0, 0.6164], ["O", "4i", 0.4519, 0, 0.6664], ["O", "8j", 0.1411, 0.2656, 0.0696]], "relaxed_in": "r²SCAN+U (U = 1 eV on Pu)", "starting_structure": "a guess, made by putting other elements into another crystal's structure, and relaxing or resizing it with learned potentials"}, "values": {"filled_shells": {"Ba 5p": {"electrons_per_atom": 5.9, "centre_eV": -10.14, "lower_mark_eV": -10.2, "upper_mark_eV": -9.5}, "Pu 6d": {"electrons_per_atom": 1.6, "centre_eV": -3.49, "lower_mark_eV": -5.5, "upper_mark_eV": -1.9}, "Pu 5f": {"electrons_per_atom": 4.8, "centre_eV": -1.65, "lower_mark_eV": -3.2, "upper_mark_eV": -0.4}, "As 4s": {"electrons_per_atom": 0.5, "centre_eV": -7.52, "lower_mark_eV": -8.2, "upper_mark_eV": -6.9}, "As 4p": {"electrons_per_atom": 1.2, "centre_eV": -4.11, "lower_mark_eV": -4.7, "upper_mark_eV": -2.4}, "O 2p": {"electrons_per_atom": 4.8, "centre_eV": -2.03, "lower_mark_eV": -4.9, "upper_mark_eV": -0.4}}, "shares_within_0.3_eV_of_the_valence_band_top_percent": {"O 2p": 89, "Pu 5f": 8, "Ba 5d": 1, "the rest": 3}, "shares_within_0.3_eV_of_the_conduction_band_bottom_percent": {"Pu 5f": 89, "O 2p": 8, "the rest": 2}, "shares_of_the_highest_filled_state_percent": {"O 2p": 80, "Pu 5f": 17, "Ba 5d": 1, "the rest": 2}, "shares_of_the_lowest_empty_state_percent": {"Pu 5f": 91, "O 2p": 6, "Ba 5d": 1, "the rest": 2}, "other_spins_edge_below_the_valence_band_top_eV": 0.07, "other_spins_edge_above_the_conduction_band_bottom_eV": 0.32, "top_and_bottom_have_opposite_spins": false}, "ground_state": {"method": "r²SCAN+U", "program": "dft", "energy_above_hull_meV_per_atom": 0, "magnetic_order": "ferromagnetic", "kind_of_order_is_decided_in_this_method": false}, "notes_on_the_results": {"notes": ["The highest energy at which Ba 5p holds most of the states is −9.98 eV, and the next band begins 2.10 eV above that.", "The remaining notes are on the crystal's structure and ground state.", "The ground state's moments on plutonium are the spins alone, without the orbital moments that spin–orbit coupling brings. The real moments on plutonium, and their order, may be quite different, or they may vanish.", "The magnetic order is undecided, since the lowest states are too close to rank with confidence.", "The gap depends on the order: in r²SCAN+U and on the same k-points, another state, with opposed spins and no net moment, has a gap that is 0.11 eV wider.", "The electrons with a U may settle in several states, and this is the lowest that a search found in this cell."]}, "run_times": {"this_property": ["r²SCAN+U single point with density of states, 2 runs (15 atoms, 100 k-points, 968-point k-mesh for the density of states, spin-polarised): 1.7 min each on 16 vCPUs (Intel Xeon).", "Of these, the runs added for the analysis of the shells (methods run: r²SCAN+U) used 27 vCPU-minutes.", "Of these, the runs added for the analysis of the band edges (methods run: r²SCAN+U) used 27 vCPU-minutes.", "A calculation may also rest on runs that weren't added for it."]}}